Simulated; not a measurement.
{"formula": "HgIn2Te2", "space_group": "P2_1/m", "property": "surface energy and work function", "of": {"face": "(1 0 -1)", "termination": "half a plane of Te, with In at 0.85 Å beneath it as cut"}, "method": {"name": "r²SCAN+rVV10 on a slab", "program": "dft"}, "notes": ["The cut leaves half of one plane on each side, and a face that ends in a whole plane can have very different values.", "The cut breaks 7.4 In–Te (3.07 to 3.09 Å) and 3.7 Hg–Te (2.99 Å) bonds per nm², for the two new faces together.", "The slab is bare and stoichiometric. A learned potential (PET-OMat) chose its cut and starting positions, from which r²SCAN+rVV10 relaxed it.", "The values leave out spin–orbit coupling."], "caution": "Some of these results are doubtful; see the notes after them.", "values": {"surface_energy_J_per_m2": null, "work_function_eV": null}, "structure": {"cell": {"a": 6.159, "b": 4.251, "c": 11.544, "beta": 94.18}, "sites": [["Hg", "2e", 0.2003, 0.25, 0.0392], ["In", "2e", 0.738, 0.25, 0.3929], ["In", "2e", 0.7892, 0.25, 0.7873], ["Te", "2e", 0.2378, 0.25, 0.4047], ["Te", "2e", 0.2904, 0.25, 0.788]], "relaxed_in": "r²SCAN+rVV10", "starting_structure": "a calculated one from the Alexandria database", "slab": {"atoms": 30, "thickness_A": 16.8, "surface_cell": {"a": 4.25, "b": 12.68, "gamma": 90.0}}}, "ground_state": {"method": "r²SCAN+rVV10", "program": "dft", "energy_above_hull_meV_per_atom": 86, "magnetic_order": "none"}, "notes_on_the_results": {"notes": ["More than 3.5 Å below the face, neighbouring atoms move 0.5 Å against each other as the slab relaxes, so it may no longer be a piece of this crystal. So its figures are unreliable, and none is given as a value."], "on_the_method": {"known_error": "None applies, since it gives no value."}}, "run_times": {"this_property": ["The learned potential PET-OMat, first guess at the structure, which DFT may not use (10 atoms): 12 s on 4 vCPUs (AMD EPYC).", "The learned potential PET-OMat, screening and relaxations of candidate slabs, 3 runs (at most 112 atoms): from 69 s (1 face) to 4.9 min (14 faces) on 16 vCPUs, summing to 8.2 min.", "r²SCAN+rVV10 relaxation in a fixed cell (10 atoms, 54 k-points, cell with vacuum, 6 steps): 28 s on 4 vCPUs (AMD EPYC 9R45).", "r²SCAN+rVV10 relaxation in a fixed cell (20 atoms, 25 k-points, cell with vacuum, 7 steps): 53 s on 16 vCPUs (AMD EPYC).", "r²SCAN+rVV10 single point (10 atoms, 117 k-points, cell with vacuum): 76 s on 4 vCPUs (AMD EPYC 7R32).", "r²SCAN+rVV10 single point, 3 runs: from 22 s (10 atoms, 780 k-points) to 4.0 min (20 atoms, 64 k-points, cell with vacuum) on 16 vCPUs, summing to 5.3 min.", "r²SCAN+rVV10 single point (20 atoms, 384 k-points): 5 s on one H100 GPU.", "r²SCAN+rVV10 relaxation in a fixed cell, 3 runs (30 atoms, cell with vacuum): from 73 s (36 k-points, 11 steps) to 3.8 min (36 k-points, 7 steps) on 16 vCPUs, summing to 6.3 min.", "r²SCAN+rVV10 single point, 4 runs: from 12 s (10 atoms, 715 k-points) to 60 s (30 atoms, 65 k-points, cell with vacuum) on 16 vCPUs, summing to 2.3 min.", "Together these used 6.3 vCPU-hours and 5 s of an H100.", "These runs were for 5 cuts of its faces together."]}}